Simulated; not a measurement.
{"formula": "V5Ge3", "space_group": "I4/mcm", "property": "magnetocrystalline anisotropy and orbital moments", "method": {"name": "r²SCAN with spin–orbit coupling, in the projected form, by second variation, summed by tetrahedra, without the spins' canting", "program": "dft", "known_error": "On 20 ferromagnetic metals in our tests, given their measured structures and orders, it had the measured easy direction for 16 and the anisotropy constant within a factor of two for 10, but another order can reverse its sign. r²SCAN has no unique form for spins that can tilt. On 60 random magnets with small cells, in the DFT code but with smearing, older PAW data and coarser k-meshes, the spin–orbit part in its multicollinear form, which we trust less, differed from the projected form's by a median of 21%, and had the other sign for 6."}, "notes": ["The anisotropy is for 0 K, and includes the dipolar energy. We haven't tested the orbital moments against measurements.", "The remaining notes are on the crystal's structure and ground state.", "r²SCAN can give a metal moments that are too large, or that the real one lacks, and can choose the wrong order."], "caution": "The crystal's structure or ground state is in some doubt; see the notes after the results.", "structure": {"cell": {"a": 9.584, "c": 4.823}, "sites": [["V", "4b", 0, 0.5, 0.25], ["V", "16k", 0.0762, 0.228, 0], ["Ge", "4a", 0, 0, 0.25], ["Ge", "8h", 0.165, 0.665, 0]], "relaxed_in": "r²SCAN", "starting_structure": "a calculated one from the Materials Project"}, "values": {"anisotropy_constant_MJ_per_m3": 0.13, "anisotropy_energy_meV_per_magnetic_atom": 0.022, "easy_axis": "c", "direction_is_clear_of_the_k_point_error": true, "orbital_moments_μB": {"spins along c": {"V2": -0.016}, "spins along a": {"V2": -0.014}}}, "ground_state": {"method": "r²SCAN", "program": "dft", "energy_above_hull_meV_per_atom": 0, "magnetic_order": "antiferromagnetic"}, "notes_on_the_results": {"notes": ["In the calculated order, spins are opposed in all of the V2–V2 pairs at 2.65 Å and in all at 2.82 Å. An element's sites are numbered as they come in the structure. The real crystal's pattern can be another.", "Spin–orbit coupling is added to the collinear state by second variation. In r²SCAN the spin moments within atomic spheres are V2 ±1.06 μB.", "The easy axis is c. Spins at right angles to it, along a, cost 0.0222 meV per magnetic atom more, so K = 0.128 MJ/m³, to within about 0.060 from the k-points and how they are summed.", "In meV per magnetic atom, the energy along a less that along c is made of +0.0078 from spin–orbit coupling in second variation with smearing, +0.0206 from removing the smearing and −0.0063 from the dipolar fields between the atoms (without a sample's shape). Half the change in each element's spin–orbit energy is V +0.0136, Ge −0.0061. That splits what two elements cause together equally between them, and would add up to the first part if second order were exact. The shares leave out what removing the smearing adds, so they are at best a rough guide to which element causes the anisotropy.", "Orbital moments are means over a site's atoms, projected on orthogonalised (Löwdin) atomic orbitals, in second variation, and positive where parallel to the atom's spin.", "The dipolar part is summed over the spin density of the run without spin–orbit coupling. It leaves out each atom's field on itself, taking an atom to be all the points that lie nearest to it. With touching spheres as the atoms, it would be −0.0056 meV per magnetic atom, in place of −0.0063.", "In its projected form, r²SCAN sees the spin density only along the direction that is being tested, so a tilt of the spins away from that direction has no exchange field. Symmetry lets the spins cant when they lie along some of these directions. The projected form leaves out the energy of that canting, which can exceed the whole anisotropy, and reverse its sign.", "The finest k-mesh has 1,536 points. The directions' energies are summed on it by tetrahedra, which have no smearing but converge more slowly with the k-mesh. The density, the spin and orbital moments and the elements' shares have a Gaussian smearing of 0.1 eV. The PAW data and the cutoff, of 429 eV, are the defaults of the DFT code.", "The remaining notes are on the crystal's structure and ground state.", "Learned potentials relaxed some other structures of this formula and put them higher, and DFT didn't calculate them, so one may still be lower."]}, "run_times": {"this_property": ["r²SCAN single point (16 atoms, 192 k-points, spin-polarised): 22 s on 8 vCPUs (Intel Xeon).", "NumPy and SciPy, dipolar sum over the spin density: 6 s on 8 vCPUs (Intel Xeon).", "r²SCAN single point with force-theorem magnetic anisotropy, continued from the converged state (16 atoms, 192 k-points, 1,536-point k-mesh for the non-self-consistent bands, spin-polarised): 4.1 min on 8 vCPUs (Intel Xeon).", "Together these used 36 vCPU-minutes."]}}